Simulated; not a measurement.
{"material": "amorphous Sn₆₂Al₃₈ oxide", "nominal_atomic_percent": {"Al": 13.52, "O": 64.41, "Sn": 22.06}, "how_its_cells_were_made": "The learned potential PET-MAD-S 1.6 cooled 6 melts of about 103 atoms (starting temperature 3300 to 3800 K) at 73 to 83 K/ps, with its pressure corrected to DFT's, to 45% of their starting temperature, and then to 300 K in a few ps. VASP, in r²SCAN+rVV10 without spin, then relaxed each glass's atoms and volume at 0 K. Springs kept the hot anions from pairing. So fast a quench leaves more disorder than a real glass has, and the composition may really crystallise or unmix.", "cell": "Number 6 of 6. One cell's values scatter about the glass's.", "atoms_in_the_cell": {"Al": 14, "O": 67, "Sn": 23}, "structure": {"method": "A learned potential's quench, last relaxed in r²SCAN+rVV10 by our DFT code.", "cubic_cell_side_angstrom": 10.647, "positions_angstrom": {"Al": [[2.45, 0.22, 0.39], [8.07, 6.17, 9.74], [2.57, 8.35, 8.66], [10.21, 10.43, 10.07], [1.16, 5.98, 9.14], [5.25, 4.47, 2.22], [5.13, 9.91, 4.88], [10.38, 1.49, 6.45], [4.66, 9.09, 10.54], [8.01, 0.8, 8.14], [1.76, 6.11, 3.41], [2.33, 2.88, 2.52], [4.26, 2.3, 4.34], [1.06, 2.33, 9.2]], "O": [[1.4, 10.09, 1.7], [4.53, 3.94, 8.9], [9.49, 10.24, 8.44], [2.83, 1.98, 1.08], [5.98, 2.85, 5.02], [7.42, 0.82, 2.82], [5.88, 2.05, 0.67], [6.64, 5.15, 10.06], [4.02, 10.21, 1.14], [5.76, 5.46, 5.62], [4.85, 7.43, 0.49], [1.46, 4.46, 2.44], [2.61, 1.71, 3.82], [10.32, 2.26, 8.09], [4.32, 4.57, 0.72], [8.59, 1.37, 6.51], [9.54, 4.97, 2.65], [8.27, 6.7, 0.79], [2.85, 6.55, 9.28], [10.44, 8.39, 5.94], [2.06, 10.02, 7.93], [7.96, 8.0, 9.37], [8.86, 6.1, 8.05], [2.7, 7.74, 6.89], [3.58, 2.96, 5.82], [0.93, 0.83, 10.12], [6.36, 9.59, 0.56], [0.53, 6.23, 0.18], [9.93, 10.25, 3.48], [0.5, 2.86, 5.62], [7.96, 2.33, 9.08], [5.02, 0.81, 3.76], [9.1, 4.61, 10.0], [4.42, 9.01, 8.8], [8.95, 2.41, 4.01], [9.07, 4.5, 5.97], [1.12, 5.23, 4.88], [3.62, 0.91, 9.66], [8.89, 0.15, 0.58], [5.73, 6.11, 2.81], [0.72, 0.32, 5.65], [6.75, 10.34, 8.41], [0.67, 7.65, 8.53], [1.22, 3.71, 10.23], [3.5, 5.12, 6.99], [0.35, 7.34, 2.99], [0.63, 4.81, 7.88], [9.24, 2.79, 1.0], [2.42, 8.98, 10.37], [0.52, 1.94, 2.6], [2.14, 9.18, 4.12], [8.14, 8.29, 2.66], [4.06, 3.53, 3.06], [6.74, 10.35, 5.44], [6.99, 4.17, 1.99], [5.27, 9.07, 3.25], [7.13, 4.28, 7.48], [2.57, 6.93, 1.91], [5.33, 1.78, 7.56], [3.38, 6.61, 4.19], [5.25, 8.37, 5.89], [10.19, 8.77, 0.11], [5.56, 6.72, 8.04], [8.4, 6.56, 4.48], [3.72, 10.5, 5.91], [7.82, 7.98, 6.68], [2.25, 2.38, 7.9]], "Sn": [[8.19, 8.78, 0.67], [7.34, 1.45, 4.85], [10.61, 4.42, 0.94], [4.34, 7.52, 2.56], [1.83, 9.32, 6.05], [9.3, 1.24, 2.28], [1.94, 3.99, 6.5], [6.16, 8.66, 7.71], [9.52, 8.19, 7.84], [1.14, 8.08, 1.1], [7.77, 6.07, 2.6], [9.17, 3.95, 7.99], [4.7, 5.84, 9.74], [3.6, 0.82, 7.65], [5.7, 0.25, 1.98], [1.3, 0.25, 3.57], [10.15, 4.05, 4.36], [9.58, 8.32, 4.09], [7.47, 3.33, 0.13], [4.16, 2.71, 10.42], [5.26, 3.66, 6.88], [4.19, 6.69, 6.05], [7.59, 5.94, 6.31]]}}, "density": {"method": "The volume that VASP's r²SCAN+rVV10 gave after the learned potential's quench.", "known_error": "It was 4% from the measured density (root mean square) in 45 oxide glasses and dense films.", "g_per_cm3": 5.75}, "thermal_conductivity": {"method": "Calculated by the harmonic theory of Allen and Feldman, in r²SCAN+rVV10 without spin, by our plane-wave PAW DFT code. That relaxed the cell's atoms again at its volume, to 0.003 eV/Å, and found its force constants by perturbation theory, at 500 eV and Γ. They were interpolated to 4×4×4 wavevectors, with the long-ranged forces of the Born charges. A mode's diffusivity sums its couplings to the others by the heat flux, and we gave that sum's delta function a Gaussian's standard deviation of 1.2 meV, which is four spacings of the lower half of the modes. The modes have Bose–Einstein statistics, and the structure is frozen at every temperature. Anharmonicity, the long free paths of sound waves, any electrons' heat and a film's interfaces are left out.", "known_error": "It usually reads low, and it failed its check on films. For about 55 bulk oxide glasses at room temperature, it gave a median 0.8 of the measured value, and 0.65 to 1.1 for eight in ten. About a quarter of those were measured as diffusivities, which we multiplied by our own heat capacities. For 19 oxide and nitride films the median was 0.8 too, but that range was 0.5 to 1.6, and it predicted the changes between one laboratory's films no better than assuming none. In–Zn and In–Ga–Zn oxides read 0.45 to 0.75, and no oxide of Hf or Zr could be checked. Other temperatures are nearly unchecked, and the cold values can be much lower still, as Si₃N₄'s was at 100 K.", "at_300_k_w_per_m_k": 0.918, "along_x_y_and_z_at_300_k_w_per_m_k": [0.892, 0.938, 0.925], "by_temperature_w_per_m_k": {"100 K": 0.44, "150 K": 0.62, "200 K": 0.752, "250 K": 0.849, "300 K": 0.918, "400 K": 1.01, "500 K": 1.06, "600 K": 1.08}}, "dielectric_response": {"method": "Perturbation theory in r²SCAN+rVV10 by our DFT code, on a shifted 2×2×2 mesh, with the ions' part from the harmonic modes at Γ. One soft mode can dominate that part in a cell.", "known_error": "These weren't themselves checked against measurements. In 356 oxide cells both constants were a median 2% above those of a method in VASP, whose static constant erred by about 25% against measured oxides. That one was 1.6 to 1.8 times too high for five of nine films with much La or Zr, and only 0.4 to 0.6 of the four highest measured constants, those of Nb₂O₅, SrTa₂O₆, LaLuO₃ and a bismuth borate.", "electronic_dielectric_constant": 3.91, "static_dielectric_constant": 14.0, "mean_born_charges_e": {"Al": 2.97, "O": -2.03, "Sn": 4.1}}, "run_times": ["r²SCAN+rVV10 relaxation, perturbation theory with a field and Allen–Feldman sums in our DFT code (104 atoms): 575 s on 16 vCPUs (AMD EPYC)."]}